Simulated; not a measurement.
{"formula": "Ca2ScPuN4", "space_group": "P2/m", "property": "magnetic ground state among collinear orders", "method": {"name": "r²SCAN", "program": "dft", "known_error": "On compounds of Ce, Yb and the actinides in our tests, it told rightly whether a magnet has a net moment or is an antiferromagnet in 29 of 41, and gave moments to 30 of 43 that have no magnetic order."}, "notes": ["The moments are spins alone, and a site's is that within a sphere whose radius is about 0.4 of its atom's shortest bond.", "A label such as N1 counts that element's sites, in the structure's order.", "The values with spin–orbit coupling rest on a further run, with no atom moved and the spins started along c. All the others leave it out. A small change in an actinide's spin doesn't show that the coupling matters little.", "A partly filled 5f shell has several states in r²SCAN, and a calculation can end in one that is up to 0.1 eV per atom above the lowest, with another gap and another ranking of the magnetic orders.", "The moments on plutonium are the spins alone, without the orbital moment, which opposes the spin and is usually as large or larger. The real moments on plutonium, and their order, may be quite different, or they may vanish.", "r²SCAN puts the filled 5f levels of plutonium too high and the empty ones too low, so the real gap may be much wider than r²SCAN's."], "caution": "Some of these results are doubtful; see the notes after them.", "structure": {"cell": {"a": 5.725, "b": 3.439, "c": 5.874, "beta": 107.08}, "sites": [["Ca", "1a", 0, 0, 0], ["Ca", "1e", 0.5, 0.5, 0], ["Sc", "1f", 0, 0.5, 0.5], ["Pu", "1g", 0.5, 0, 0.5], ["N", "2m", 0.2545, 0, 0.7088], ["N", "2n", 0.2512, 0.5, 0.2772]], "relaxed_in": "r²SCAN", "starting_structure": "a calculated one from the Alexandria database"}, "values": {"magnetic_order": "antiferromagnetic", "kind_of_order_is_decided_in_this_method": false, "net_moment_μB_per_formula_unit": 0.0, "site_moments_μB": {"Pu": [2.87, -2.87], "N1": [0.16, -0.16]}, "with_spin_orbit": {"sizes_of_spin_moments_μB": {"Pu": 2.64, "N": {"from": 0.0, "to": 0.12}}}, "without_it_on_the_same_k_points": {"sizes_of_spin_moments_μB": {"Pu": 2.87, "N": {"from": 0.0, "to": 0.16}}}}, "ground_state": {"method": "r²SCAN", "program": "dft", "energy_above_hull_meV_per_atom": 12}, "notes_on_the_results": {"notes": ["The lowest orders lie so close that the rougher and the final runs rank them differently, so the kind of order isn't decided.", "By their coarse meshes of k-points, the list's energies can be several meV off.", "Spins are opposed in all of the Pu–Pu pairs at 3.44 Å. The spins form alternating (110) layers, 2.9 Å apart.", "This is the lowest state found from 14 collinear starts. The list's distances and energies, per Pu, are from rougher runs with fewer k-points, on the structure relaxed from parallel spins. With the two compared states relaxed and with the full k-points, this state lies 1.5 meV per Pu below parallel spins. The order that is lowest in the list ends 0.3 meV per Pu above this one. The list leaves out further states, from 0.0 up. In the list, the state at 0 is a metal."]}}